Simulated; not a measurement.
{"step": "TiCl* → Ti* + Cl*", "covered_by": "Si*, 12 in the cell, or 8.8 a nm²", "face": "C54-TiSi₂(111)", "about": "Part of a network of reactions for the thermal atomic layer deposition of TiSi2 on itself. The slab was cut from the crystal at rev-vdW-DF2's lattice (a = 4.805, b = 8.267, c = 8.541 Å), and is 6.9 Å thick, with its lowest 42% of atoms held and Si outermost. In rev-vdW-DF2 it had the lowest surface energy of 26 endings of 9 low-index faces that aren't polar, each in its smallest cell, at chemical potentials midway between those of the film's equilibria with its two neighbouring solids. In rev-vdW-DF2's tests of this slab with Cl, CO and an adatom, a finer k-mesh than the energies' moved an energy of adsorption by up to 0.01 eV (1.1%), a wider cell (where the site was the same) by 0.006 eV (0.5%), and more held layers by 0.04 eV (3.5%), where the percentages are of those energies' mean size. The film is taken to be this form of the crystal, though it may grow in another, or be amorphous.", "method": "Plane-wave PAW DFT in our DFT code. rev-vdW-DF2 made the structures and vibrations, from starts that learned potentials proposed, and r²SCAN+rVV10, optB88-vdW and RPBE are single points on those structures. optB88-vdW is close kin to rev-vdW-DF2, so their agreement shows little. RPBE has no dispersion, so it binds large fragments too weakly, to the slab and to each other. A star marks what is adsorbed. Energies are electronic, with no zero-point energy unless they say so. PET-MAD ran with D3 dispersion. The slab is Ti24Si48, with its lowest 30 atoms held, in a cell of 1.36 nm² by 25 Å, with a dipole correction. Its k-mesh is 2×2 shifted for structures and 3×3 for energies, which are extrapolated from a Gaussian smearing of 0.2 eV. Each energy had a search for lower electronic states. rev-vdW-DF2's also tested for a magnet, and the other methods have spin only where it found one. In a bond or a structure the slab's atoms are marked (s) and the layer's (l), and z is from the slab's highest atom under the layer alone. Atoms count as bonded within 1.22 times the sum of their covalent radii plus 0.1 Å, and hollows of different stacking aren't told apart. Wavenumbers are with the slab held still, so by the reduced mass the stretch of a bond to one of its atoms is too low, by up to about half where that atom is much the lighter. The layer is held still too, so the stretch of a heavy atom's bond to one of its light atoms can be several times too low. The layer serves as the surface. Its atoms stay near their places in the lowest arrangement found in which all touch the slab, and none of the slab's moves by over about 1.8 Å. Each energy is taken against that layer alone. Whatever the equation names is added to the whole layer. Whether such a layer would form, or last at a process's temperature, isn't tested here. Each reactant and product is at its lowest found, in a cell of its own with the whole layer.", "the_layer_alone_in_rev-vdW-DF2": {"copies_by_their_bonds": {"Si to 4 Si and 2 Ti": 6, "Si to 2 Si and 1 Ti": 6}, "contacts_of_bonding_length_between_copies": {"Si–Si": 12}, "it_rebuilds_the_face": "It moves atoms of the slab by up to about 1.2 Å."}, "search": "The learned potential PET-MAD began 18 scans and 40 guesses with the bonds half made, and refined the lowest. DFT tried 1 of its lowest paths, and a lower one may exist. Moves between sites are taken to be faster than the step.", "known_errors": ["Against 15 barriers of small molecules on Ru, Rh, Ir and NiAl, derived from measurements (three are those of functionals that match molecular beams, one of them RPBE), the mean absolute error was 0.41 eV (46% of the mean size) in rev-vdW-DF2, 0.50 (55%) in r²SCAN+rVV10, 0.35 (39%) in optB88-vdW and 0.16 (18%) in RPBE. On average rev-vdW-DF2 put the 7 from the gas 0.56 eV (77%) too low, the 5 splittings on the surface 0.29 eV (31%) too low and the 3 recombinations 0.28 eV (22%) too high. In rev-vdW-DF2, 29 differences between them of over 0.2 eV (0.87 on average) were 58% off, and 86% had the right sign. So rev-vdW-DF2 missed our pass mark (0.2 eV and 25%, with differences under 50% off and 85% right in sign). RPBE met it. Trends between faces are barely tested. No measured case had a halogen, a precursor or a large ligand, or was on Mo or a silicide.", "In all 26 whole reactions that were checked against tabulated enthalpies (of metal halides, carbonyls and RuO₄), all four methods put the way from the gaseous precursor to the film too far uphill, by a mean 1.6 to 1.9 eV a molecule (47% to 57% of the mean size). Their spread doesn't show this error, and how it's shared among the steps is unknown.", "That check is of clean faces. Among spectators only two values were checked, water's binding among O on Ru and CO's barrier to burning among O on Rh (with 0.44 of a layer, against the measured 0.5), and the mean absolute error was 0.18 eV (20% of the mean size) in rev-vdW-DF2, 0.33 (37%) in r²SCAN+rVV10, 0.18 (21%) in optB88-vdW and 0.27 (30%) in RPBE. These are too few for a pass.", "A lower arrangement may exist. A fragment that is no step's reactant has seldom had such a start.", "Of 161 random states and tops on covered faces, a search twice as long from another seed found one lower by over 0.1 eV for 29 (18%), by 1.12 eV at most, and only a higher one for 25. It found one for 1 of the 2 that had none.", "In 14 random cases with no spin in the narrower cells, VASP's r²SCAN+rVV10 gave the saddles' heights over their two ends within 0.008 eV of this program's on average (1.0% of their mean size), and 0.04 eV at worst."], "outcome": "The top is a saddle that was converged on DFT's forces, with a negative curvature along its mode. DFT relaxations from its two sides gave the structures before and after it. Those could stop at 0.05 eV/Å, so either may be a shelf and no true minimum.", "top_above_the_reactants_eV": {"covered": {"rev-vdW-DF2": 1.05, "r²SCAN+rVV10": 1.07, "optB88-vdW": 1.09, "RPBE": 1.06, "range": "0.04 eV, 4% of their mean size (0.04 eV without RPBE)"}, "clean": {"r²SCAN+rVV10": 1.26, "optB88-vdW": 1.29, "RPBE": 1.39}}, "top_above_the_products_eV": {"covered": {"rev-vdW-DF2": 0.21, "r²SCAN+rVV10": 0.27, "optB88-vdW": 0.19, "RPBE": 0.22, "range": "0.08 eV, 36% of their mean size (0.08 eV without RPBE)"}, "clean": {"r²SCAN+rVV10": 0.17, "optB88-vdW": 0.11, "RPBE": 0.16}}, "reaction_energy_eV": {"covered": {"rev-vdW-DF2": 0.84, "r²SCAN+rVV10": 0.8, "optB88-vdW": 0.9, "RPBE": 0.84, "range": "0.10 eV, 12% of their mean size (0.10 eV without RPBE)", "signs": "agree"}, "clean": {"rev-vdW-DF2": 1.13, "r²SCAN+rVV10": 1.09, "optB88-vdW": 1.18, "RPBE": 1.23}}, "rise_of_the_top_from_the_clean_face_eV": {"r²SCAN+rVV10": -0.38, "optB88-vdW": -0.25, "RPBE": -0.34, "signs": "agree"}, "rates": {"about": "By transition-state theory, at kT/h over the highest in free energy of the top and the two sides, with no tunnelling, diffusion or count of equivalent paths. Where two fragments meet, a constant is per site, and is to be multiplied by both coverages. The adsorbate's atoms vibrate harmonically on a rigid slab, with imaginary modes and those under 50 cm⁻¹ raised to that, which understates the entropy of what is loosely bound. They leave out the layer's own vibrations and the entropy of its arrangements.", "°C": [200, 300, 400], "forward": {"rev-vdW-DF2_zero_point_change_to_the_top_eV": 0.0, "rev-vdW-DF2_prefactor_over_the_top_at_300_°C_per_s": "1.1e+12", "log10_rate_constant_per_s": {"rev-vdW-DF2": [0.9, 2.8, 4.2], "r²SCAN+rVV10": [0.7, 2.7, 4.1], "optB88-vdW": [0.5, 2.5, 3.9], "RPBE": [0.8, 2.7, 4.1], "range": [0.4, 0.3, 0.3], "range_without_RPBE": [0.4, 0.3, 0.3]}}, "backward": {"rev-vdW-DF2_zero_point_change_to_the_top_eV": -0.01, "rev-vdW-DF2_prefactor_over_the_top_at_300_°C_per_s": "1.9e+12", "log10_rate_constant_per_s": {"rev-vdW-DF2": [10.1, 10.5, 10.7], "r²SCAN+rVV10": [9.5, 10.0, 10.3], "optB88-vdW": [10.3, 10.7, 10.9], "RPBE": [10.0, 10.4, 10.7], "range": [0.8, 0.7, 0.6], "range_without_RPBE": [0.8, 0.7, 0.6]}}}, "in_rev-vdW-DF2": {"apart": {"TiCl*": "Ti to 5 Si and 1 Ti", "Ti*": "Ti to 5 Si and 1 Ti", "Cl*": "Cl to 1 Si"}, "along_the_path": {"before": {"eV_against_the_top_on_the_structures_mesh": -1.05, "parting_Ti1–Cl2_Å": 2.22, "bonded": "Ti to 5 Si and 1 Ti"}, "top": {"eV_against_the_top_on_the_structures_mesh": 0.0, "parting_Ti1–Cl2_Å": 3.61, "bonded": "Ti to 5 Si and 1 Ti; Cl to 1 Si"}, "after": {"eV_against_the_top_on_the_structures_mesh": -0.03, "parting_Ti1–Cl2_Å": 4.14, "bonded": "Ti to 5 Si and 1 Ti; Cl to 1 Si"}}, "at_the_top": {"bonds_to_the_slab_Å": {"Ti1–Si(s)": [2.4, 2.61], "Ti1–Si(l)": [2.47, 2.54, 2.6], "Ti1–Ti(s)": [2.94], "Cl2–Si(l)": [2.13]}, "bader_charge_e": 0.36, "bader_charges_e": {"Ti1": 1.08, "Cl2": -0.72}, "work_function_eV": {"the_layer_alone": 5.03, "with_it": 4.94}, "wavenumbers_cm-1": "24i 74 175 245 277 295", "structure_Å": "Ti1 0.00 0.00 1.13; Cl2 1.48 -2.65 3.08; Ti(s) -1.73 0.18 -1.24; Si(s) 0.24 -1.34 -1.10; Si(s) 0.52 2.10 0.09; Si(l) 2.38 0.18 0.51; Si(l) -1.84 1.75 1.07; Si(l) 1.20 -2.31 0.99"}}, "run_times": ["a search for a fragment's layers with the learned potential PET-MAD (102 atoms): 2,171 s on 16 vCPUs (AMD EPYC).", "anneals by molecular dynamics, and relaxations with a learned potential, and not DFT (84 atoms): 143 s on one shared H100.", "relaxations with a learned potential, and not DFT (84 atoms): 1 s on one shared H100.", "rev-vdW-DF2 relaxation of a slab in our DFT code, 3 runs (84 atoms): 62 to 68 s each on 16 vCPUs (AMD EPYC, Intel Xeon).", "rev-vdW-DF2 single point on a slab in our DFT code, with a search for lower electronic states, 4 runs (84 to 86 atoms): 19 to 446 s each on 16 vCPUs (AMD EPYC).", "a search for a fragment's poses with the learned potential PET-MAD (86 atoms): 155 s on 16 vCPUs (AMD EPYC).", "a search for a step's saddles with the learned potential PET-MAD (86 atoms): 1,548 s on 16 vCPUs (Intel Xeon).", "rev-vdW-DF2 search for a saddle and its ends in our DFT code, with the learned potential PET-MAD choosing the steps (86 atoms): 512 s on 16 vCPUs (Intel Xeon).", "r²SCAN+rVV10 single point on a slab in our DFT code, with a search for lower electronic states, 2 runs (84 to 86 atoms): 125 to 214 s each on 16 vCPUs (AMD EPYC, Intel Xeon).", "optB88-vdW single point on a slab in our DFT code, with a search for lower electronic states, 2 runs (84 to 86 atoms): 71 to 247 s each on 16 vCPUs (Intel Xeon).", "RPBE single point on a slab in our DFT code, with a search for lower electronic states, 2 runs (84 to 86 atoms): 44 to 77 s each on 16 vCPUs (Intel Xeon).", "rev-vdW-DF2 force constants of an adsorbate by finite differences in our DFT code (86 atoms): 212 s on 16 vCPUs (AMD EPYC)."]}